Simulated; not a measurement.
{"subject": "Segregation of Ru in place of Al to the Σ3 (112)[1-10] symmetric tilt boundary of Al3Sc (L12)", "series": ["Guests in place of Al at the Σ3 (112)[1-10] symmetric tilt boundary of Al3Sc (L12), in which the guest changes", "Ru in place of Al at the grain boundaries of Al3Sc (L12), in which the boundary changes"], "method": "Plane-wave PAW r²SCAN, at a cutoff of 450 eV, with no spin–orbit coupling, zero-point energy or entropy. The periodic cell has 240 sites and one guest for every 1.64 nm² of the boundary, 13.6 Å from its images. Its size is fixed, and its second boundary, whose atoms are held, is 12.8 Å away. The learned potential PET-MAD proposed forms at the boundary from 87 starts. r²SCAN relaxed 7 of those forms, mostly the likeliest to be lowest. The perfect crystal, in a cell of 108 sites, was searched likewise. Throughout, the perfect crystal included, the guest replaces one Al atom. It may prefer another sort of site, which isn't compared here. A guest beside a vacancy wasn't tried, and a large one may lie lower there. Relaxations ran to 0.015 eV/Å, looser than the program's default, on 2 k-points with a Gaussian smearing of 0.25 eV. Each energy is a single point on 15 k-points, at a smearing of 0.15 eV, with a search for lower electronic states, extrapolated to no smearing. In those the program solves a few k-points and interpolates to the rest, which isn't its default, and the search's trials take a coarser mesh. The other cells' meshes are about as dense. The other methods are such single points on r²SCAN's lowest structures, scaled to their own volume of Al3Sc: PBEsol (360 eV, lengths × 0.9961) and RPBE (360 eV, lengths × 1.0128). Neighbours are an element's atoms up to 1.25 times as far as its nearest. A Bader charge is left out where the program warned that the basins are ill-defined. A segregation energy is a form's energy less that of the guest's lowest form in the perfect crystal, so a negative one means that the boundary binds it. Whether the guest would dissolve or precipitate isn't tested.", "known_errors": "In our tests on 6 cases in conducting compounds, twice the area moved the lowest segregation energy by 0.03 eV on average (3% of the mean size, and at most 0.05 eV), and the change in the work of separation by 0.02 eV on average (2% of the mean size, and at most 0.03 eV). Harder searches on other potentials found a form over 0.05 eV lower, in the bulk or at the boundary, in 1 of 20 random cases, and on the faces in 1 of 20. The wider cells were of NiAl, RuAl and TiN, the searches were in those, ZrN and TaN, and neither had a silicide or an antisite.", "lab_check": "Too few measurements could be compared to pass or fail our segregation energies in conducting compounds. Against the only one, a loosely measured free energy in NiAl, r²SCAN bound the guest too strongly, by 438% of the measured size.", "clean_boundary": {"method": "r²SCAN", "crystal": "L12", "sigma": 3, "disorientation_deg": 60.0, "energy_J_m2": 0.94, "excess_volume_A": 0.29, "roomiest_hole_radius_A": 2.17, "roomiest_hole_radius_in_the_bulk_A": 2.04, "repeat_in_coincidence_cells": 2, "found_by": "A search of 9,263 trials on interatomic potentials, ranked by the learned PET-MAD, varied the grains' slide, the boundary's number of atoms and its repeat, at the crystal's composition. r²SCAN relaxed the lowest candidates, and this is the lowest of those that ended soundly, or the simplest that ties with it. Another form lies within 3% of its energy."}, "in_the_perfect_crystal": [{"form": "in place of Al", "r²SCAN": {"site_without_the_guest": {"neighbours": "4 Sc at a mean 2.89 Å and 8 Al at a mean 2.89 Å", "Voronoi_volume_A3": 17.1}, "guest_to_neighbours_A": {"Al": [2.76, 2.76, 2.76, 2.76, 2.76, 2.76, 2.76, 2.76], "Sc": [2.93, 2.93, 2.93, 2.93]}, "guest_Voronoi_volume_A3": 15.7, "largest_move_of_the_host_A": 0.13, "guest_Bader_charge_e": -2.48}}], "at_the_boundary": [{"form": "in place of Al, 1.9 Å from the plane (the tightest site)", "such_places_per_nm2": 1.22, "r²SCAN": {"site_without_the_guest": {"neighbours": "8 Al at a mean 2.81 Å and 3 Sc at a mean 2.88 Å", "Voronoi_volume_A3": 16.6}, "guest_to_neighbours_A": {"Al": [2.56, 2.56, 2.69, 2.69, 2.72, 2.72, 2.78, 2.79], "Sc": [2.73, 2.96, 2.97]}, "guest_Voronoi_volume_A3": 14.9, "largest_move_of_the_host_A": 0.22, "guest_Bader_charge_e": -3.25, "segregation_energy_eV": -0.21}}, {"form": "off its site, 0.6 Å from the plane, with one Al site left empty 1.6 Å away", "such_places_per_nm2": 1.22, "r²SCAN": {"site_without_the_guest": {"neighbours": "3 Sc at a mean 2.91 Å and 10 Al at a mean 3.05 Å", "Voronoi_volume_A3": 18.5}, "guest_off_that_site_A": 1.57, "guest_to_neighbours_A": {"Al": [2.47, 2.48, 2.53, 2.66, 2.66, 2.79, 2.79], "Sc": [3.12, 3.13, 3.77, 3.85, 3.86]}, "guest_Voronoi_volume_A3": 17.5, "largest_move_of_the_host_A": 0.28, "guest_Bader_charge_e": -3.18, "segregation_energy_eV": 0.01}}, {"form": "in place of Al, 1.9 Å from the plane", "such_places_per_nm2": 1.22, "r²SCAN": {"site_without_the_guest": {"neighbours": "8 Al at a mean 2.86 Å and 4 Sc at a mean 2.96 Å", "Voronoi_volume_A3": 16.9}, "guest_to_neighbours_A": {"Al": [2.59, 2.59, 2.72, 2.72, 2.73, 2.74, 2.8, 2.8], "Sc": [2.83, 2.93, 2.93, 3.43]}, "guest_Voronoi_volume_A3": 15.3, "largest_move_of_the_host_A": 0.23, "guest_Bader_charge_e": -2.82, "segregation_energy_eV": 0.09}}, {"form": "in place of Al, 0.3 Å from the plane", "such_places_per_nm2": 2.44, "r²SCAN": {"site_without_the_guest": {"neighbours": "7 Al at a mean 2.82 Å and 3 Sc at a mean 2.80 Å", "Voronoi_volume_A3": 17.1}, "guest_to_neighbours_A": {"Al": [2.6, 2.69, 2.71, 2.71, 2.75, 2.8, 2.84, 3.25], "Sc": [2.7, 2.72, 2.83]}, "guest_Voronoi_volume_A3": 15.6, "largest_move_of_the_host_A": 0.21, "segregation_energy_eV": 0.12}}, {"form": "in place of Al, 1.9 Å from the plane", "such_places_per_nm2": 2.44, "r²SCAN": {"site_without_the_guest": {"neighbours": "8 Al at a mean 2.85 Å and 3 Sc at a mean 2.91 Å", "Voronoi_volume_A3": 17.4}, "guest_to_neighbours_A": {"Al": [2.63, 2.66, 2.66, 2.67, 2.68, 2.71, 2.8, 2.83], "Sc": [2.88, 2.88, 3.01]}, "guest_Voronoi_volume_A3": 15.4, "largest_move_of_the_host_A": 0.24, "guest_Bader_charge_e": -2.89, "segregation_energy_eV": 0.12}}, {"form": "in place of Al, 0.9 Å from the plane", "such_places_per_nm2": 2.44, "r²SCAN": {"site_without_the_guest": {"neighbours": "8 Al at a mean 2.86 Å and 3 Sc at a mean 3.00 Å", "Voronoi_volume_A3": 17.8}, "guest_to_neighbours_A": {"Al": [2.56, 2.64, 2.65, 2.68, 2.68, 2.75, 2.82, 2.82], "Sc": [2.92, 2.93, 3.15]}, "guest_Voronoi_volume_A3": 15.5, "largest_move_of_the_host_A": 0.3, "segregation_energy_eV": 0.21}}, {"form": "in place of Al, 2.3 Å from the plane (the roomiest site)", "such_places_per_nm2": 2.44, "r²SCAN": {"site_without_the_guest": {"neighbours": "7 Al at a mean 2.92 Å and 4 Sc at a mean 3.08 Å", "Voronoi_volume_A3": 18.9}, "guest_off_that_site_A": 0.32, "guest_to_neighbours_A": {"Al": [2.65, 2.67, 2.68, 2.7, 2.73, 2.8, 2.84], "Sc": [2.79, 2.86, 2.9]}, "guest_Voronoi_volume_A3": 16.6, "largest_move_of_the_host_A": 0.32, "guest_Bader_charge_e": -2.49, "segregation_energy_eV": 0.54}}], "lowest_form": {"segregation_energy_eV": {"r²SCAN": -0.21, "PBEsol": -0.21, "RPBE": -0.14}, "agreement": "The methods agree on the sign. In r²SCAN, PBEsol and RPBE the boundary binds the guest. They span 0.07 eV, or 33% of the largest."}, "cohesion": {"method": "The cell is parted at the weakest cut that was found for the clean boundary (others may be as weak) by 13 Å of vacuum, with a dipole correction, and relaxed. The change in the work of separation is the guest's energy on the faces less that in its lowest form at the boundary (Rice and Wang's measure), so a positive one strengthens it and a negative one embrittles it. This is ideal brittle parting, with no plasticity, and it matters only as far as the guest gathers there. r²SCAN relaxed 4 of the potential's forms on the faces.", "lab_check": "Too few measurements could be compared to pass or fail our changes to cohesion in conducting compounds. r²SCAN had the right sign for 0 of 2 guests that mechanical tests find to strengthen NiAl's boundaries, or for 2 of 2 with the guest left where the cut finds it. No other compound was checked.", "doubts": ["Some of these results are doubtful; see the notes after them."], "with_the_guest_in_its_lowest_form_on_or_just_under_either_face": {"form": "in place of Al, 0.6 Å beneath the outermost plane of a face that ends in Al, though open to the vacuum", "r²SCAN": {"site_without_the_guest": {"neighbours": "6 Al at a mean 2.78 Å and 3 Sc at a mean 3.90 Å"}, "guest_off_that_site_A": 0.49, "guest_to_neighbours_A": {"Al": [2.34, 2.45, 2.46, 2.55, 2.62, 2.63]}, "largest_move_of_the_host_A": 0.4, "guest_Bader_charge_e": -3.48, "change_in_work_function_eV": 0.06, "segregation_energy_eV": -0.44}, "change_in_work_of_separation_eV_per_guest": {"r²SCAN": -0.23, "PBEsol": -0.09, "RPBE": -0.2}, "at_this_coverage": {"r²SCAN": {"J_m2": -0.02, "percent_of_the_clean_work": -0.9}}, "agreement": "The methods agree on the sign. In r²SCAN, PBEsol and RPBE it lowers the work of separation of the boundary. They span 0.14 eV, or 61% of the largest."}, "with_the_guest_left_where_that_cut_finds_it": {"form": "in place of Al, 0.9 Å beneath the outermost plane of a face that ends in Al and Sc, though open to the vacuum", "r²SCAN": {"site_without_the_guest": {"neighbours": "4 Al at a mean 2.78 Å and 3 Sc at a mean 2.90 Å"}, "guest_off_that_site_A": 0.43, "guest_to_neighbours_A": {"Al": [2.49, 2.49, 2.51, 2.56], "Sc": [2.66, 2.75, 2.89]}, "largest_move_of_the_host_A": 0.16, "guest_Bader_charge_e": -3.23, "change_in_work_function_eV": -0.05, "segregation_energy_eV": 1.24}, "change_in_work_of_separation_eV_per_guest": {"r²SCAN": 1.45, "PBEsol": 1.41, "RPBE": 1.29}, "at_this_coverage": {"r²SCAN": {"J_m2": 0.14, "percent_of_the_clean_work": 5.9}}, "agreement": "The methods agree on the sign. In r²SCAN, PBEsol and RPBE it raises the work of this parting, which isn't the easiest. They span 0.16 eV, or 11% of the largest."}, "notes_on_the_results": {"doubts": ["In r²SCAN, on the faces, the cell without the guest is magnetic, which may be an artefact."]}}, "structure": {"about": "The lowest form at the boundary, relaxed in r²SCAN, in Å, from the guest outwards. The boundary is normal to z.", "cell": [[11.559, 7.078, 0.0], [-11.559, 7.078, 0.0], [0.0, 0.0, 25.61]], "atoms": "Ru 0.00 0.00 0.00; Al -1.32 0.49 2.13; Al 1.33 0.49 2.13; Al -1.41 -2.07 0.96; Al 1.42 -2.07 0.96; Al -1.38 0.19 -2.33; Al 1.38 0.19 -2.33; Sc 0.00 -2.22 -1.58; Al -1.33 2.41 -0.42; Al 1.34 2.41 -0.41; Sc -2.96 0.18 -0.07; Sc 2.96 0.19 -0.07; Al -2.89 -2.20 -1.54; Al 2.90 -2.20 -1.55; Al 0.00 2.52 -3.17; Al 0.00 2.95 2.79; Al -1.41 -1.86 3.74; Al 1.42 -1.86 3.74; Sc 0.00 0.50 4.66; Al -1.42 -4.47 -0.40; Al 1.43 -4.47 -0.40; Al -1.46 -2.17 -4.04; Al 1.46 -2.17 -4.04; Al -4.22 -2.12 1.00; Al 4.23 -2.12 1.00; Sc 2.83 2.82 2.77; Sc -2.83 2.82 2.77; Al -4.29 0.32 2.30; Al 4.30 0.32 2.30; Sc 0.00 0.17 -4.91; Al 0.00 -4.11 2.73; Sc -2.88 2.53 -3.14; Sc 2.89 2.53 -3.14; Al -4.34 0.16 -2.45; Al 4.35 0.16 -2.45; Al -4.25 2.63 -0.52; Al 4.26 2.63 -0.52; Sc 0.00 4.85 -1.57; Al 1.42 4.84 0.99; Al -1.42 4.85 0.99; Al 2.87 0.47 4.61; Al -2.87 0.47 4.62; Al 0.00 -4.57 -3.17; Al -2.89 0.19 -4.91; Al 2.89 0.19 -4.91; Sc -2.81 -4.23 2.74; Sc 2.82 -4.23 2.74; Al -5.80 0.28 0.03; Al 5.80 0.28 0.03; Al -2.86 4.87 -1.53; Al 2.87 4.87 -1.53; Al -4.39 -1.98 3.72; Al 4.40 -1.98 3.72; Sc -2.88 -4.54 -3.15; Sc 2.89 -4.54 -3.15; Al 1.45 2.85 5.37; Al -1.45 2.85 5.37; Al -4.35 -2.19 -4.05; Al 4.36 -2.19 -4.05; Sc -5.79 -2.17 -1.51; Sc 5.80 -2.18 -1.51; Al -1.44 2.54 -5.68; Al 1.45 2.54 -5.69; Al -1.45 4.88 -4.05; Al 1.45 4.88 -4.05; Al 0.00 -1.91 6.24; Al -1.40 5.19 3.76; Al 1.41 5.19 3.76; Sc -5.78 2.78 2.02; Sc 5.78 2.78 2.02; Al 0.00 -2.17 -6.56; Al 0.00 -6.92 -0.02; Al 1.44 -4.21 5.35; Al -1.44 -4.22 5.35; Al -5.77 2.54 -3.17; Al 5.78 2.54 -3.16; Sc 2.90 -1.91 6.24; Sc -2.89 -1.91 6.24; Al -1.45 0.44 7.11; Al 1.45 0.44 7.12; Al -1.44 -4.53 -5.68; Al 1.45 -4.53 -5.68; Al -4.35 2.82 5.31; Al 4.36 2.82 5.31; Sc -5.78 0.43 4.66; Sc 5.78 0.43 4.66; Sc -2.89 -2.17 -6.55; Sc 2.90 -2.17 -6.55; Al 1.45 0.15 -7.44; Al -1.44 0.15 -7.44; Al -4.33 2.56 -5.69; Al 4.34 2.56 -5.69; Sc -5.78 0.19 -4.94; Sc 5.78 0.19 -4.94; Al -7.22 0.17 -2.44; Al 7.23 0.17 -2.44; Al -7.28 0.33 2.30; Al 7.28 0.33 2.30; Al -7.34 -2.11 1.01; Al 7.35 -2.11 1.01; Al -7.27 2.62 -0.54; Al 7.27 2.62 -0.54; Sc 0.00 -6.58 4.66; Al -4.35 -4.25 5.30; Al 4.36 -4.25 5.30; Al 0.00 5.17 6.24; Al 0.00 4.90 -6.56; Al -7.17 -1.98 3.72; Al 7.17 -1.99 3.72; Al -4.33 0.43 7.11; Al 4.33 0.43 7.11; Sc 0.00 2.81 7.89; Sc 0.00 -6.91 -4.92; Sc 0.00 2.51 -8.14; Al -7.22 -2.18 -4.05; Al 7.23 -2.18 -4.05; Sc -2.90 5.16 6.25; Sc 2.90 5.16 6.25; Al -4.35 0.17 -7.50; Al 4.35 0.16 -7.50; Sc -8.68 0.19 -0.07; Sc -2.89 4.90 -6.56; Sc 8.68 0.19 -0.07; Sc 2.90 4.91 -6.56; Al -5.78 -1.94 6.24; Al 5.78 -1.94 6.24; Al -2.90 2.79 7.88; Al 2.90 2.79 7.88; Sc 0.00 -4.27 7.89; Al -5.78 -2.16 -6.56; Al 5.78 -2.16 -6.56; Al -2.87 2.51 -8.17; Al 2.88 2.52 -8.17; Al -1.45 -1.91 8.75; Al 1.45 -1.91 8.75; Sc 0.00 -4.57 -8.14; Al -1.40 -2.18 -9.05; Al 1.41 -2.18 -9.05; Al -2.90 -4.28 7.87; Al 2.90 -4.28 7.88; Al -7.22 2.56 -5.69; Al 7.23 2.56 -5.69; Al 0.00 0.45 9.64; Al -2.88 -4.56 -8.17; Al 2.88 -4.56 -8.17; Al -8.68 0.48 4.63; Al 8.69 0.48 4.63; Al -4.34 -1.92 8.76; Al 4.34 -1.92 8.76; Al -8.66 0.19 -4.93; Al 8.67 0.19 -4.93; Al 0.00 0.07 -10.05; Sc 2.89 0.43 9.66; Sc -2.88 0.43 9.66; Al -7.22 0.43 7.11; Al 7.23 0.43 7.11; Sc -5.78 2.79 7.87; Sc 5.78 2.79 7.87; Al -1.45 5.17 8.75; Al 1.45 5.17 8.75; Sc -5.78 2.56 -8.14; Sc 5.78 2.56 -8.14; Al -4.39 -2.10 -9.09; Al 4.39 -2.10 -9.09; Al -1.40 4.90 -9.05; Al 1.41 4.90 -9.05; Al -7.20 0.16 -7.50; Al 7.20 0.16 -7.50; Al -10.11 0.14 -2.45; Al 10.12 0.14 -2.45; Al -10.17 0.43 2.24; Al 10.18 0.43 2.24; Sc -2.82 0.16 -10.05; Sc 2.82 0.16 -10.05; Al 1.45 2.82 10.36; Al -1.45 2.82 10.36; Al -1.39 2.57 -10.56; Al 1.39 2.57 -10.56; Al -5.78 0.42 9.64; Al 5.78 0.42 9.64; Al 1.45 -4.26 10.36; Al -1.45 -4.26 10.36; Sc 0.00 -1.91 11.23; Al -7.22 -1.92 8.76; Al 7.22 -1.92 8.76; Al -1.39 -4.51 -10.56; Al 1.39 -4.51 -10.56; Al -4.35 2.80 10.37; Al 4.35 2.80 10.37; Al -4.29 2.65 -10.50; Al 4.30 2.65 -10.50; Al 0.00 -6.63 9.64; Al -7.17 -2.10 -9.09; Al 7.17 -2.10 -9.09; Al -2.87 -1.92 11.28; Al 2.88 -1.92 11.28; Al -4.35 -4.28 10.37; Al 4.35 -4.28 10.37; Al -1.43 -1.95 -11.81; Al 1.43 -1.95 -11.81; Al -4.29 -4.43 -10.50; Al 4.30 -4.43 -10.50; Sc -5.78 0.20 -10.79; Sc 5.78 0.20 -10.79; Al 0.00 -7.01 -10.05; Sc 0.00 5.17 11.23; Al -10.11 0.44 7.12; Al 10.11 0.44 7.12; Al 1.42 0.37 12.38; Al -1.42 0.37 12.38; Al -10.11 0.15 -7.44; Al 10.12 0.14 -7.44; Al -4.22 -2.00 -11.81; Al 4.22 -2.00 -11.81; Al 2.88 5.16 11.28; Al -2.87 5.16 11.28; Sc -5.78 -1.94 11.29; Sc 5.78 -1.94 11.30; Al -1.43 5.12 -11.81; Al 1.43 5.12 -11.81; Sc -8.67 0.43 9.65; Sc 8.67 0.43 9.65; Al -4.28 0.34 12.27; Al 4.29 0.34 12.27; Al 0.00 2.79 12.78; Sc -8.73 0.16 -10.05; Sc 8.74 0.16 -10.05; Sc -2.89 2.76 12.74; Sc 2.90 2.76 12.74; Al 0.00 -4.29 12.78; Sc -2.89 -4.32 12.74; Sc 2.90 -4.32 12.74; Al -7.34 -2.00 -11.81; Al 7.34 -2.00 -11.81; Al -7.27 0.34 12.26; Al 7.27 0.34 12.26; Al -5.78 2.69 -12.77; Al 5.78 2.69 -12.77; Al -10.14 0.37 12.38; Al 10.14 0.37 12.38"}, "run_times": ["relaxations with the learned potential PET-MAD, which propose the guest's sites, 3 runs (108 to 240 atoms): 114 to 571 s each on 16 vCPUs (AMD EPYC, Intel Xeon).", "r²SCAN relaxation, 11 runs (108 to 240 atoms): 72 to 798 s each on 8 vCPUs (AMD EPYC, AMD EPYC 9755, Intel Xeon).", "r²SCAN single point, with a search for lower electronic states, in the DFT code, 2 runs (108 atoms): 221 to 447 s each on 8 vCPUs (AMD EPYC).", "PBEsol stresses of the perfect crystal, for its lattice, in the DFT code (4 atoms): 5 s on 16 vCPUs (AMD EPYC).", "PBEsol single point, with a search for lower electronic states, in the DFT code, 2 runs (108 atoms): 75 to 125 s each on 8 vCPUs (AMD EPYC).", "RPBE stresses of the perfect crystal, for its lattice, in the DFT code (4 atoms): 5 s on 16 vCPUs (AMD EPYC).", "RPBE single point, with a search for lower electronic states, in the DFT code, 2 runs (108 atoms): 100 to 113 s each on 8 vCPUs (AMD EPYC).", "r²SCAN single point, with a search for lower electronic states, in the DFT code, in which at least one calculation stopped for want of memory, 8 runs: 50 to 187 s each on 16 vCPUs (AMD EPYC, AMD EPYC 9755, Intel Xeon).", "r²SCAN single point, with a search for lower electronic states, in the DFT code, 4 runs (240 atoms): 52 to 145 s each on one H100.", "r²SCAN single point, with a search for lower electronic states, in the DFT code, 7 runs (240 atoms): 653 to 832 s each on 32 vCPUs (AMD EPYC, Intel Xeon).", "PBEsol single point, with a search for lower electronic states, in the DFT code (240 atoms): 1,150 s on 16 vCPUs (Intel Xeon Platinum 8488C).", "PBEsol single point, with a search for lower electronic states, in the DFT code, 4 runs (240 atoms): 27 to 87 s each on one H100.", "RPBE single point, with a search for lower electronic states, in the DFT code (240 atoms): 487 s on 16 vCPUs (AMD EPYC).", "RPBE single point, with a search for lower electronic states, in the DFT code, 4 runs (240 atoms): 27 to 61 s each on one H100.", "r²SCAN relaxation, 2 runs (240 atoms): 30 to 33 s each on one H100.", "r²SCAN relaxation, 4 runs (240 atoms): 807 to 4,408 s each on 16 vCPUs (AMD EPYC, Intel Xeon)."]}